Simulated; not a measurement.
{"film": "Al3Ta", "face": "Al₃Ta(110)", "precursor": "Ta(CH3O)5", "co_reactants": ["Al(CH3CH(CH2)CH3)3"], "abbreviations": {"CH3CH(CH2)CH3": "isobutyl, C4H9"}, "about": "A calculated cycle of thermal atomic layer deposition (ALD), in growth on one face of the film itself, so it says nothing of nucleation on another material. Its values are calculated, and use a measurement only where they say so. The precursor and the process may never have been tried, and volatility wasn't calculated. * marks an adsorbed species, (g) a gas and (s) a solid. Formulas show which atoms are joined, and no multiple bonds.", "caveat": "In rev-vdW-DF2's tests of this slab with Cl, CO and an adatom, a finer k-mesh than the energies' moved an energy of adsorption by up to 0.01 eV (0.7%), a wider cell (where the site was the same) by 0.01 eV (0.6%), and more held layers by 0.04 eV (2.3%), where the percentages are of those energies' mean size.", "series": ["Thermal ALD on Al₃Ta(110) with Al(CH3CH(CH2)CH3)3, in which the metal's precursor changes", "Thermal ALD on Al₃Ta(110) from Ta(CH3O)5, in which the co-reactant changes", "Thermal ALD from Ta(CH3O)5 and Al(CH3CH(CH2)CH3)3, in which the film or its face changes"], "conditions": "Ta(CH3O)5 at 10 Pa for 2 s, then Al(CH3CH(CH2)CH3)3 at 100 Pa for 10 s, each followed by 5 s in vacuum. Single Ta(CH3O)5 units are in equilibrium with larger molecules, which are taken to land as such units with no barrier.", "method": {"slab": "The slab was cut from the crystal at rev-vdW-DF2's lattice (a = 3.846, c = 8.550 Å), and is 8.1 Å thick, with its lowest 57% of atoms held and Al outermost. In rev-vdW-DF2 it had the lowest surface energy of 23 endings of 9 low-index faces that aren't polar, each in its smallest cell, at chemical potentials midway between those of the film's equilibria with its two neighbouring solids.", "dft": "Plane-wave PAW DFT in our DFT code. Each adsorbed fragment and each step was calculated alone on a slab about 11 to 14 Å wide. Learned potentials proposed poses and paths, and rev-vdW-DF2 gave the structures and the adsorbates' harmonic vibrations. r²SCAN+rVV10, optB88-vdW and RPBE are single points on those. optB88-vdW is close kin to rev-vdW-DF2, so their agreement shows little. RPBE has no dispersion, and can leave a molecule unbound on those structures, which acts as a false barrier to its landing, so its kinetics means little for bulky precursors.", "network": "The steps were listed by rule: the loss of each ligand, the scissions of small fragments, chosen transfers of H and of ligands, and the ways to volatile products. A step outside that list may be faster. A metal complex or silane that any of our cycles doses is taken only in the pose in which it lands, even where a step makes it on the face. Some have a form that is lower by 0.2 to about 2 eV, so such a step can be far too slow. A larger ligand breaks down only by the one or two routes that a rough search with the learned potential PET-MAD found easiest, and takes H in one order. That choice matters: for one Ru precursor, adding other cycles' carbon fragments cut the growth 7 to 600 times, and the precursor's own deposition thousands of times. The co-reactant by itself runs on all this cycle's steps, which depend on the precursor's ligands, so its own deposit, and whether growth counts as self-limited, can differ greatly between cycles on one face.", "rates": "Harmonic transition-state theory, on the adsorbates' own modes less a saddle's lowest, with those under 50 cm⁻¹ raised to that, and ideal gases with their full entropy. There's no tunnelling, and equivalent paths count once. Diffusion and a molecule's landing in its adsorbed state are assumed to have no barrier. An atom joins or leaves a solid, with no barrier, as a bare adatom. On a flat face a lone one usually lies well above the solid, so the last ligand may leave more easily at a real step or island. A metal atom can also do so with one of the face's O, as at a kink, and in a further run with one halogen. Either can give etching, which may or may not be real. Where DFT's layers of a compound film's own elements, or of Al or Zn, gather into islands, atoms also pass straight between those and the solids, which can speed etching as well as growth, though a step's values are a lone adatom's. Other atoms first have to leave theirs.", "simulation": "Our own mean-field rate equations, with 15 sites a nm² and nothing fitted to measurements, ran from the clean face for up to 100 cycles. Residues can go on building up for thousands, so even a growth that isn't marked as still changing may later fall, or stop. By-products never return, one with a metal, Si or B but no C or H leaves no faster than its vapour pressure in that functional allows (where it isn't also a reactant, and the calculated solids and 100 Pa of O2 can make it up; RPBE's is often many powers of ten above the others', and can give false etching), and the face keeps its structure. In a cycle, residues stay on top and block the face, and a solid that their chemical potentials favour is only noted. The precursor was also run by itself, on the steps that all its cycles on this face share, and once more with its metal's carbides, nitrides, oxides and phosphides free to grow and one atomic layer of the film within reach. Any carbon of its own can also become graphite, with no barrier, in a third such run, and in no other. In those three its own O, and its N except on a nitride, are crowded as its other fragments are. No other solid has a surface of its own, so the model can miss the growth of an oxide that ends a real window. The cycles ended sooner only where they repeated exactly, or were very slow to integrate. Any others are marked as still changing if their deposit varied by over 5% plus 0.005 atoms a nm² in the last 30, unless they swing. A swing's mean can depend on the time steps. The metal and each calculated compound of the film's two elements can grow, with no barrier to nucleation or to mixing, though a bare metal atom reaches a compound only through its pure solid, and one atomic layer of the earlier film can react in each cycle, or in the whole of a reactant's run by itself. Many windows rest on that depth. Bare foreign adatoms that are under 1e-20 a site name no solid, unless the face also holds islands of them, or bare carbon chains.", "crowding": "A fragment's binding weakens as in DFT's layers of it, or of one with the same two or more atoms other than H, and steeply beyond the densest, which a small cell can make too sharp for a large ligand. Any other, and NH3, is raised by the layer's spreading pressure times its van der Waals footprint, and if it's volatile by at most its binding. Any attraction in DFT's layers is left out, unless single atoms gather into islands. A gas with a calculated vapour pressure counts as volatile above 1e-4 Pa, a sharp switch that can itself start or stop the growth. Only this cycle's own layers lend their curves, so another cycle on this face may crowd the same fragment differently. A molecule that may lie on top of the layer takes almost no room, so one that evaporates slowly can pile up past a layer. A metal complex's saddle is raised as its reactants are, and any other by the mean of its two sides. There are no hydrogen bonds between unlike species, so NH3 and H2O are hindered too much. In 5678 of our rev-vdW-DF2 calculations of a fragment or a saddle in a layer of another, made after this rule was chosen, the mean rise was 0.52 eV, and 0.80 eV by this rule, whose mean error was 0.50 eV (77% of the rises' mean size). 40% of those layers were of O, CO, Cl or F, and 75% on pure metals. A full layer can jam, since a step's products need their whole size in it, which can give a false lack of growth. Growth can be very sensitive to those sizes: making one residue 7% smaller cut one cycle's a hundredfold, and giving fragments that differ only in H their own sizes, in place of one, moved some onsets by over 200 K, in several functionals alike. The model also assumes that H crowds only H, that bare metal atoms crowd only each other, that a co-reactant's own O, N, halogen, Si, B, Al or Zn species crowd only each other (but for O beside a halide or oxide precursor), and that all the rest crowd each other. In DFT's layers those groups do crowd each other. The assumption stands in for a real layer's defects and for reactions on top of it, so the groups' amounts can add up to more than a real face holds. One further run has a single group. Where a layer was calculated in two cells, and its lone fragment binds more strongly in the wider one than in the narrower, that gain is left out, as is any smaller repulsion."}, "checks_against_measurements": ["This model missed our pass mark against published processes (70% of each outcome right, and temperatures within 50 K, better than guessing their median and 75% in order). So did an earlier version, whose cases guided its changes. It ran at its own doses, on flat faces, and is fitted to no case, but wasn't built blind to any. Growth counted, self-limited or not, at any temperature that the paper tried, unless one foreign solid stayed favoured. The figures are rev-vdW-DF2's. Its new cases are too few for a pass. Of 6 processes that grew the metal, it grew it in 3, but all of those are just old cases with one more dose. In 6 that grew an oxide or a nitride, it grew no metal, but nothing else either. For 7 precursors, its temperatures of decomposition were a mean 219 K from the published ones (42% of the absolute temperature; +162 K with its sign), or 120 K (23%; +40 K) if their carbon can become graphite, against 85 K for guessing their median. Many of the published ones are only upper bounds, and one is disputed. On the old cases, which are no test of the changes, it grew the metal in 19 of the 24 that did (RPBE in 4, and rev-vdW-DF2 in 2 if every adsorbate crowds every other), and wrongly in 3 of the 11 that didn't. It was off by 78 K (16%; +58 K) in 18 lowest reported temperatures of growth, against 47 K for guessing, and by 267 K (50%; +255 K) in 8 of decomposition, or 126 K (24%; +37 K) with graphite, against 86 K. Temperatures outside 50 to 650 °C count as those ends, and without graphite 9 of the 15 precursors didn't decompose below 650 °C. Most of the processes that grew the metal burn the ligands of Ru, Rh or Ir, and none confirms the model's growth from a chloride, or of a silicide or an aluminide.", "Against the tabulated enthalpies of 26 whole reactions of 12 precursors (halides, carbonyls and RuO₄), for each molecule of precursor, the mean absolute error was 1.57 eV (47% of the mean size) in rev-vdW-DF2, 1.59 (47%) in r²SCAN+rVV10, 1.94 (57%) in optB88-vdW and 1.76 (52%) in RPBE. Every one was too far uphill in every method, so the methods' spread doesn't show this error. VASP repeated three of them in all but RPBE, and was a further 0.05 to 0.36 eV uphill (2% to 13% of the error). In rev-vdW-DF2, 93 differences between them of over 0.3 eV (5.1 on average) were 15% off, and 95% had the right sign. So rev-vdW-DF2 missed our pass mark (0.5 eV and 15%). For 3 that burn two precursors' ligands, the mean absolute error was 5.53 eV (8.9% of the mean size) in rev-vdW-DF2, 4.46 (7.1%) in r²SCAN+rVV10, 5.67 (9.1%) in optB88-vdW and 4.88 (7.8%) in RPBE. So rev-vdW-DF2 missed our pass mark (the same).", "Against 15 barriers of small molecules on Ru, Rh, Ir and NiAl, derived from measurements (three are those of functionals that match molecular beams, one of them RPBE), the mean absolute error was 0.41 eV (46% of the mean size) in rev-vdW-DF2, 0.50 (55%) in r²SCAN+rVV10, 0.35 (39%) in optB88-vdW and 0.16 (18%) in RPBE. On average rev-vdW-DF2 put the 7 from the gas 0.56 eV (77%) too low, the 5 splittings on the surface 0.29 eV (31%) too low and the 3 recombinations 0.28 eV (22%) too high. In rev-vdW-DF2, 29 differences between them of over 0.2 eV (0.87 on average) were 58% off, and 86% had the right sign. So rev-vdW-DF2 missed our pass mark (0.2 eV and 25%, with differences under 50% off and 85% right in sign). RPBE met it. Trends between faces are barely tested. No measured case had a halogen, a precursor or a large ligand, or was on Mo or a silicide.", "Against 9 binding energies of H, O and small molecules on Ru, Rh and Ir, derived from measurements, the mean absolute error was 0.33 eV (29% of the mean size) in rev-vdW-DF2, 0.49 (43%) in r²SCAN+rVV10, 0.33 (29%) in optB88-vdW and 0.29 (25%) in RPBE. In rev-vdW-DF2, all of them were too strong. RPBE's error is mostly that of NH₃ and two alkanes, which it binds too weakly or not at all. In rev-vdW-DF2, 7 differences between them of over 0.2 eV (0.61 on average) were 25% off, and 100% had the right sign. So rev-vdW-DF2 missed our pass mark (0.2 eV and 25%, with differences under 50% off and 85% right in sign). Trends between faces are barely tested. No measured case had a halogen, a precursor or a large ligand, or was on Mo or a compound."], "this_network": {"fragments": 60, "steps": {"with a saddle": 82, "with no saddle on their lowest proposed path": 2, "with an estimated top": 2, "dropped, since a fragment of theirs falls apart by itself": 1}, "layers": 13}, "how_steps_are_given": "Each functional's list is the reaction energy and the barrier (electronic, in eV), and log10 of the rate constant per second at 200, 300 and 400 °C. All are for the bare face, and count from reactants that lie apart, so crowding changes them. A rate is the constant times each reactant's coverage, and a landing's is for one site at its dose's pressure. The bonds and the prefactor are rev-vdW-DF2's, and the prefactor goes with the electronic barrier at 300 °C. The lists of fastest steps rank only scissions, chosen transfers and desorption, and not additions or most other reverse steps, which may be faster.", "cycle": {"simulation": "rev-vdW-DF2's at 100 °C", "outcome": "growth, off the film's composition, with solid Al2O3 favoured; the co-reactant by itself, from the clean face, goes on depositing its own metal", "its last cycle's balance for each Ta atom, to two figures, without traces but with side reactions, which an endless supply of gas can make huge": "46 Al(CH3CH(CH2)CH3)3(g) + 1.2 [Ta(CH3O)5]2(g) → Al3Ta(s) + 38 Al(s) + 5 Al(CH3CH(CH2)CH3)2(CH3O)(g) + 1.4 Ta(CH3O)5(g) + 0.048 CH3CH(CH3)CH3(g) + 130 CH3C(CH2)CH3(g) + 64 H2(g)", "doubt": "For its gases to leave at 100 °C, the model's crowding has to weaken their binding: Ta(CH3O)5's by at least 1.7 eV. On a real face they may stay, or react in another way.", "route": "One closed route along that cycle's net flows, for one unit of Al3Ta. Others run beside it, so its net reaction needn't be the balance.", "net": {"reaction": "8 Al(CH3CH(CH2)CH3)3(g) + 1/2 [Ta(CH3O)5]2(g) → Al3Ta(s) + 5 Al(CH3CH(CH2)CH3)2(CH3O)(g) + 14 CH3C(CH2)CH3(g) + 7 H2(g)", "electronic energy, and free energy at 200, 300 and 400 °C with each gas at 1 bar, in eV": {"rev-vdW-DF2": [8.84, -5.8, -8.42, -11.05], "r²SCAN+rVV10": [10.14, -4.5, -7.12, -9.75], "optB88-vdW": [9.45, -5.18, -7.81, -10.44], "RPBE": [5.03, -9.61, -12.24, -14.87]}, "agreement": "The functionals agree on the sign at 300 °C, where they differ by up to 5.12 eV, or 58% of its mean size.", "by_other_methods": {"about": "Enthalpy at 298 K, partly from measurement. The gases and the solid's free atoms are in each method, in Gaussians, with rev-vdW-DF2's vibrations. The atoms condense by their elements' measured enthalpies of sublimation (CRC Handbook, 2000), and a compound forms from its elements in rev-vdW-DF2. It has no spin–orbit coupling, whose lowering of a heavy atom would put deposition further downhill. No rate or simulation uses it. Against the tabulated enthalpies of 12 reductions of gaseous halides and oxides by H₂, the mean absolute error was 0.46 eV (20% of the mean size) in ωB97M-V, 0.55 (23%) in ωB97M(2) and 0.35 (15%) in CCSD(T). So ωB97M-V missed our pass mark (0.5 eV and 15%). On the 26 reactions by which the slabs' methods were checked, the mean absolute error was 0.72 eV (21% of the mean size) in ωB97M-V, 0.85 (25%) in ωB97M(2) and 0.32 (9.4%) in CCSD(T). On the 3 that burn ligands, the mean absolute error was 1.68 eV (2.7% of the mean size) in ωB97M-V, 1.68 (2.7%) in ωB97M(2) and 0.32 (2.1%) in CCSD(T) (on the 1 that gave a value). No scored case had Rh or Ir.", "enthalpy_at_25_°C_eV": {"ωB97M-V": 8.43, "ωB97M(2)": 8.86}}}, "doses": [{"dose": "Ta(CH3O)5", "sum": "1/2 [Ta(CH3O)5]2(g) → Ta(CH3O)5*", "steps": [{"step": "[Ta(CH3O)5]2(g) → 2 Ta(CH3O)5*", "times": "1/2", "rev-vdW-DF2": [-5.34, 0.0, 1.6, -0.9, -2.7], "r²SCAN+rVV10": [-5.89, 0.0, 3.3, 1.3, -0.8], "optB88-vdW": [-5.45, 0.0, 3.2, 0.8, -1.3], "RPBE": [-2.54, 0.0, -11.6, -11.8, -12.0]}]}, {"dose": "Al(CH3CH(CH2)CH3)3", "sum": "8 Al(CH3CH(CH2)CH3)3(g) + Ta(CH3O)5* → Al3Ta(s) + 5 Al(CH3CH(CH2)CH3)2(CH3O)(g) + 14 CH3C(CH2)CH3(g) + 7 H2(g)", "steps": [{"step": "Al(CH3CH(CH2)CH3)3(g) → Al(CH3CH(CH2)CH3)3*", "times": "8", "rev-vdW-DF2": [-1.21, 0.0, 4.8, 4.7, 4.7], "r²SCAN+rVV10": [-1.31, 0.0, 4.8, 4.7, 4.7], "optB88-vdW": [-1.28, 0.0, 4.8, 4.7, 4.7], "RPBE": [0.48, 0.48, -7.2, -6.1, -5.3]}, {"step": "Al(CH3CH(CH2)CH3)3* → Al(CH3CH(CH2)CH3)2* + CH3CH(CH2)CH3*", "times": "8", "rev-vdW-DF2": [-0.28, 0.03, 12.2, 12.3, 12.3], "r²SCAN+rVV10": [-0.19, 0.04, 12.1, 12.2, 12.2], "optB88-vdW": [-0.27, 0.03, 12.2, 12.2, 12.3], "RPBE": [-0.38, 0.04, 12.1, 12.1, 12.2], "bonds_at_the_saddle": "Al–C 2.57 Å", "log10_prefactor": 12.5}, {"step": "Ta(CH3O)5* → Ta(CH3O)4* + CH3O*", "note": "Its lowest proposed path had no saddle. Any further barrier is the height of a pose on that path over the lowest one.", "rev-vdW-DF2": [-0.17, 0.41, 7.0, 7.7, 8.2], "r²SCAN+rVV10": [-0.06, 0.47, 6.3, 7.2, 7.8], "optB88-vdW": [-0.15, 0.41, 7.0, 7.8, 8.3], "RPBE": [-0.06, 0.75, 3.3, 4.7, 5.7], "log10_prefactor": 11.3}, {"step": "Al(CH3CH(CH2)CH3)2* → Al(CH3CH(CH2)CH3)* + CH3CH(CH2)CH3*", "times": "3", "note": "Its top isn't a converged saddle, but is held where a learned potential's was.", "rev-vdW-DF2": [0.22, 9.9, 10.4, 10.7], "r²SCAN+rVV10": [0.28, 0.28, 9.9, 10.3, 10.6], "optB88-vdW": [0.22, 0.22, 9.9, 10.4, 10.7], "RPBE": [-0.09, 0.0, 13.0, 13.0, 12.9], "log10_prefactor": 12.3}, {"step": "Ta(CH3O)4* → Ta(CH3O)3* + CH3O*", "rev-vdW-DF2": [0.37, 1.05, 3.3, 5.3, 6.6], "r²SCAN+rVV10": [0.45, 1.19, 1.8, 4.0, 5.5], "optB88-vdW": [0.36, 1.04, 3.4, 5.3, 6.7], "RPBE": [0.22, 0.64, 7.6, 8.8, 9.6], "bonds_at_the_saddle": "Ta–O 3.21 Å", "log10_prefactor": 14.5}, {"step": "Ta(CH3O)3* → Ta(CH3O)2* + CH3O*", "rev-vdW-DF2": [0.34, 5.7, 7.1, 8.0], "r²SCAN+rVV10": [0.44, 0.87, 4.3, 5.9, 7.0], "optB88-vdW": [0.38, 0.72, 5.9, 7.2, 8.1], "RPBE": [0.09, 0.64, 6.7, 7.9, 8.7], "bonds_at_the_saddle": "Ta–O 3.14 Å", "log10_prefactor": 13.5}, {"step": "Al(CH3CH(CH2)CH3)* → Al* + CH3CH(CH2)CH3*", "times": "3", "rev-vdW-DF2": [-0.05, 0.61, 6.3, 7.4, 8.2], "r²SCAN+rVV10": [0.07, 0.7, 5.4, 6.6, 7.5], "optB88-vdW": [-0.08, 0.63, 6.1, 7.3, 8.1], "RPBE": [-0.05, 0.59, 6.5, 7.6, 8.4], "bonds_at_the_saddle": "Al–C 2.15 Å", "log10_prefactor": 12.8}, {"step": "CH3CH(CH2)CH3* → CH3C(CH2)CH3* + H*", "times": "14", "rev-vdW-DF2": [0.95, 4.2, 5.8, 6.9], "r²SCAN+rVV10": [0.74, 1.0, 3.7, 5.4, 6.6], "optB88-vdW": [0.94, 4.3, 5.9, 7.0], "RPBE": [0.8, 1.02, 3.5, 5.2, 6.4], "bonds_at_the_saddle": "C–H 2.03 Å", "log10_prefactor": 14.2}, {"step": "Ta(CH3O)2* → Ta(CH3O)* + CH3O*", "rev-vdW-DF2": [0.27, 0.65, 5.5, 6.7, 7.6], "r²SCAN+rVV10": [0.24, 4.6, 6.0, 7.0], "optB88-vdW": [0.24, 0.61, 5.9, 7.1, 7.9], "RPBE": [0.0, 0.75, 4.4, 5.8, 6.8], "bonds_at_the_saddle": "Ta–O 3.03 Å", "log10_prefactor": 12.4}, {"step": "CH3C(CH2)CH3* → CH3C(CH2)CH3(g)", "times": "14", "rev-vdW-DF2": [0.55, 0.55, 10.7, 11.5, 12.1], "r²SCAN+rVV10": [0.59, 0.59, 10.3, 11.2, 11.8], "optB88-vdW": [0.6, 0.6, 10.1, 11.1, 11.7], "RPBE": [-0.1, 0.0, 13.0, 13.1, 13.1], "log10_prefactor": 16.4}, {"step": "Ta(CH3O)* → Ta* + CH3O*", "rev-vdW-DF2": [0.57, 1.0, 1.3, 3.1, 4.4], "r²SCAN+rVV10": [0.8, 1.25, -1.4, 0.9, 2.5], "optB88-vdW": [0.54, 0.96, 1.7, 3.4, 4.7], "RPBE": [0.89, 1.33, -2.2, 0.3, 2.0], "bonds_at_the_saddle": "Ta–O 2.81 Å", "log10_prefactor": 11.9}, {"step": "Al(CH3CH(CH2)CH3)2* + CH3O* → Al(CH3CH(CH2)CH3)2(CH3O)*", "times": "5", "rev-vdW-DF2": [-0.61, 9.4, 9.8, 10.1], "r²SCAN+rVV10": [-0.71, 0.18, 9.8, 10.1, 10.4], "optB88-vdW": [-0.63, 0.22, 9.4, 9.8, 10.1], "RPBE": [-0.54, 0.24, 9.0, 9.5, 9.9], "bonds_at_the_saddle": "Al–O 2.75 Å", "log10_prefactor": 11.7}, {"step": "Al(CH3CH(CH2)CH3)2(CH3O)* → Al(CH3CH(CH2)CH3)2(CH3O)(g)", "times": "5", "rev-vdW-DF2": [2.35, 2.35, -5.3, -1.0, 1.9], "r²SCAN+rVV10": [2.55, 2.55, -7.4, -2.8, 0.4], "optB88-vdW": [2.4, 2.4, -5.9, -1.5, 1.5], "RPBE": [0.74, 0.74, 11.8, 13.1, 13.1], "log10_prefactor": 19.6}, {"step": "2 H* → H2*", "times": "7", "rev-vdW-DF2": [-0.18, 0.82, 4.8, 6.3, 7.4], "r²SCAN+rVV10": [-0.15, 0.85, 4.4, 6.0, 7.1], "optB88-vdW": [-0.17, 0.86, 4.4, 5.9, 7.1], "RPBE": [-0.28, 0.8, 5.0, 6.5, 7.5], "bonds_at_the_saddle": "H–H 1.22 Å", "log10_prefactor": 13.5}, {"step": "H2* → H2(g)", "times": "7", "rev-vdW-DF2": [0.06, 0.06, 11.6, 11.5, 11.5], "r²SCAN+rVV10": [0.05, 0.05, 11.6, 11.5, 11.5], "optB88-vdW": [0.07, 0.07, 11.5, 11.4, 11.4], "RPBE": [-0.01, 0.0, 12.3, 12.1, 12.0], "log10_prefactor": 12.0}, {"step": "Ta* → Ta(s)", "reaction_energy_eV": {"rev-vdW-DF2": -2.2, "r²SCAN+rVV10": -2.41, "optB88-vdW": -2.14, "RPBE": -2.03}}, {"step": "1/3 Ta(s) + Al* → 1/3 Al3Ta(s)", "times": "3", "reaction_energy_eV": {"rev-vdW-DF2": -0.67, "r²SCAN+rVV10": -0.83, "optB88-vdW": -0.65, "RPBE": -0.67}}]}]}, "competing_reactions": {"fastest_steps_of_each_reactant_and_ligand": {"Ta(CH3O)5*": [{"step": "Ta(CH3O)5* → Ta(CH3O)4* + CH3O*", "values": "as above"}, {"step": "Ta(CH3O)5* + H* → Ta(CH3O)4* + CH3OH*", "rev-vdW-DF2": [0.65, 1.67, -4.0, -0.9, 1.2], "r²SCAN+rVV10": [1.83, -5.6, -2.3, 0.0], "optB88-vdW": [0.75, 1.78, -5.0, -1.8, 0.5], "RPBE": [0.6, 1.83, -5.6, -2.3, 0.1], "bonds_at_the_saddle": "Ta–O 3.76 Å, O–H 1.35 Å", "log10_prefactor": 13.8}, {"step": "Ta(CH3O)5* → Ta(CH3O)5(g)", "rev-vdW-DF2": [3.4, 3.4, -14.8, -8.7, -4.4], "r²SCAN+rVV10": [3.8, 3.8, -19.1, -12.2, -7.4], "optB88-vdW": [3.54, 3.54, -16.4, -10.0, -5.5], "RPBE": [1.38, 1.38, 6.7, 9.0, 10.7], "log10_prefactor": 21.1}], "Al(CH3CH(CH2)CH3)3*": [{"step": "Al(CH3CH(CH2)CH3)3* → Al(CH3CH(CH2)CH3)2* + CH3CH(CH2)CH3*", "values": "as above"}, {"step": "Al(CH3CH(CH2)CH3)3* → Al(CH3CH(CH2)CH3)3(g)", "rev-vdW-DF2": [1.21, 1.21, 6.9, 9.0, 10.5], "r²SCAN+rVV10": [1.31, 1.31, 5.9, 8.1, 9.7], "optB88-vdW": [1.28, 1.28, 6.2, 8.4, 9.9], "RPBE": [-0.48, 0.0, 13.0, 13.1, 13.1], "log10_prefactor": 19.6}], "CH3O*": [{"step": "CH3O* → CH3* + O*", "rev-vdW-DF2": [-0.79, 1.54, -1.3, 1.4, 3.3], "r²SCAN+rVV10": [-0.79, 1.52, -1.2, 1.5, 3.4], "optB88-vdW": [-0.89, 1.45, -0.4, 2.1, 3.9], "RPBE": [-0.74, 1.53, -1.3, 1.4, 3.3], "bonds_at_the_saddle": "C–O 2.21 Å", "log10_prefactor": 14.9}, {"step": "CH3O* → HCHO* + H*", "rev-vdW-DF2": [1.21, 1.88, -6.5, -3.3, -1.0], "r²SCAN+rVV10": [1.3, 1.95, -7.2, -3.9, -1.5], "optB88-vdW": [1.22, 1.97, -7.4, -4.0, -1.6], "RPBE": [1.45, 2.13, -9.1, -5.4, -2.9], "bonds_at_the_saddle": "C–H 1.49 Å", "log10_prefactor": 13.3}], "CH3CH(CH2)CH3*": [{"step": "CH3CH(CH2)CH3* → CH3C(CH2)CH3* + H*", "values": "as above"}]}, "the_precursor_alone": {"about": "One dose and purge of the precursor on the clean face at 400 °C, in rev-vdW-DF2's simulation.", "gases_given_off_less_taken_up_per_nm2": {"CH3(g)": 20, "Ta(CH3O)5(g)": -4.3, "H2(g)": 1.1, "C2H2(g)": 0.61, "CH4(g)": 0.14, "CH3OH(g)": 0.036}, "left_on_each_nm2": {"O*": 22, "Al*": 0.23}, "one_of_its_routes": "1/5 Al3Ta(s) + Ta(CH3O)5(g) → 3/5 Ta2Al(s) + 5 CH3(g) + 5 O*", "steps": [{"step": "Ta(CH3O)5(g) → Ta(CH3O)5*", "rev-vdW-DF2": [-3.4, 0.0, 3.6, 3.6, 3.6], "r²SCAN+rVV10": [-3.8, 0.0, 3.1, 3.6, 3.6], "optB88-vdW": [-3.54, 0.0, 3.4, 3.6, 3.6], "RPBE": [-1.38, 0.0, 3.6, 3.6, 3.6]}, {"step": "Ta(CH3O)5* → Ta(CH3O)4* + CH3O*", "values": "as above"}, {"step": "Ta(CH3O)4* → Ta(CH3O)3* + CH3O*", "values": "as above"}, {"step": "Ta(CH3O)3* → Ta(CH3O)2* + CH3O*", "values": "as above"}, {"step": "Ta(CH3O)2* → Ta(CH3O)* + CH3O*", "values": "as above"}, {"step": "Ta(CH3O)* → Ta* + CH3O*", "values": "as above"}, {"step": "CH3O* → CH3* + O*", "times": "5", "values": "as above"}, {"step": "CH3* → CH3(g)", "times": "5", "rev-vdW-DF2": [2.13, 2.13, -6.2, -2.5, 0.1], "r²SCAN+rVV10": [1.94, 1.94, -4.2, -0.8, 1.5], "optB88-vdW": [2.14, 2.14, -6.3, -2.6, 0.0], "RPBE": [1.8, 1.8, -2.7, 0.4, 2.6], "log10_prefactor": 16.2}, {"step": "Ta* → Ta(s)", "values": "as above"}, {"step": "2/5 Al3Ta(s) → 1/5 Ta2Al(s) + Al*", "times": "1/2", "reaction_energy_eV": {"rev-vdW-DF2": 0.61, "r²SCAN+rVV10": 0.75, "optB88-vdW": 0.59, "RPBE": 0.6}}, {"step": "2 Ta(s) + Al* → Ta2Al(s)", "times": "1/2", "reaction_energy_eV": {"rev-vdW-DF2": -0.96, "r²SCAN+rVV10": -1.23, "optB88-vdW": -0.92, "RPBE": -1.01}}]}, "by_thermodynamics": {"about": "Each reactant's most favourable overall reaction by itself or with the film, whatever its rate, among the calculated solids and this network's gases, by rev-vdW-DF2's free energy at 300 °C.", "Ta(CH3O)5": {"reaction": "2 Al3Ta(s) + Ta(CH3O)5(g) → 5/3 Al2O3(s) + 2/3 Al4C3(s) + 3 TaC(s) + 15/2 H2(g)", "electronic energy, and free energy at 200, 300 and 400 °C with each gas at 1 bar, in eV": {"rev-vdW-DF2": [-13.99, -18.22, -18.75, -19.29], "r²SCAN+rVV10": [-14.69, -18.92, -19.45, -19.99], "optB88-vdW": [-15.02, -19.25, -19.78, -20.33], "RPBE": [-9.4, -13.63, -14.15, -14.7]}, "agreement": "The functionals agree on the sign at 300 °C, where they differ by up to 5.63 eV, or 31% of its mean size."}, "Al(CH3CH(CH2)CH3)3": {"reaction": "45/13 Al3Ta(s) + Al(CH3CH(CH2)CH3)3(g) → 37/13 Al4C3(s) + 45/13 TaC(s) + 27/2 H2(g)", "electronic energy, and free energy at 200, 300 and 400 °C with each gas at 1 bar, in eV": {"rev-vdW-DF2": [0.26, -9.43, -10.81, -12.23], "r²SCAN+rVV10": [0.75, -8.94, -10.32, -11.74], "optB88-vdW": [-1.05, -10.74, -12.12, -13.54], "RPBE": [4.49, -5.2, -6.59, -8.01]}, "agreement": "The functionals agree on the sign at 300 °C, where they differ by up to 5.53 eV, or 56% of its mean size."}}, "decomposition_in_the_gas": {"method": "Single points in Gaussian bases in our DFT code, on PBE0-D3(BJ) structures, for the single steps that a search with the learned potential OrbMol-v2 found likeliest. Saddles have transition-state theory's rates, and bonds that break without one a ceiling, from rejoining at every collision. The rates are for 10 Pa of the vapour in 100 Pa of N2, and are forward ones alone, so less is lost where the products rejoin. Surfaces, chains and routes of several steps aren't counted, and can be far faster. Against 5 measured rates of silanes' and aluminium alkyls' eliminations at high pressure, the rates were off by a mean factor of 18.1 in ωB97M-V, 19.8 in PBE0-D3(BJ) and 86.0 in r²SCAN-D4. As free-energy barriers, in ωB97M-V, 8 differences between them of over 0.2 eV (0.68 on average) were 29% off, and 100% had the right sign. So ωB97M-V missed our pass mark (tenfold, with differences under 50% off and 85% right in sign). No transition metal's rate was checked, nor the slowing at low pressure. These rates aren't in the simulation.", "Ta(CH3O)5": {"fastest_at_400_°C": "Ta(CH3O)5 → Ta(CH3O)3(HCHO) + CH3OH", "doubts": ["Some of these results are doubtful; see the notes after them."], "log10 of the calculated channels' forward rate per second at 200, 300 and 400 °C": {"ωB97M-V": [-10.2, -5.4, -2.7], "PBE0-D3(BJ)": [-8.1, -4.4, -1.9], "r²SCAN-D4": [-7.9, -4.2, -1.7], "ωB97M(2)": [-10.1, -5.1, -2.4], "CCSD(T)": [-10.1, -5.3, -2.6]}, "notes_on_the_results": {"doubts": ["The total lacks Ta(CH3O)5 → TaH(CH3O)4 + HCHO, which has no rate but may be faster.", "The splitting of Ta2(CH3O)10 isn't counted as decomposition. In ωB97M-V, under 0.1% of the formula units in 10 Pa are single Ta(CH3O)5 at 100 °C, and 100% at 400 °C. The total lacks their reactions with each other, and the oligomers' own channels."]}}, "Al(CH3CH(CH2)CH3)3": {"fastest_at_400_°C": "Al(CH3CH(CH2)CH3)3 → AlH(CH3CH(CH2)CH3)2 + CH3C(CH2)CH3", "doubts": ["Some of these results are doubtful; see the notes after them."], "log10 of the calculated channels' forward rate per second at 200, 300 and 400 °C": {"ωB97M-V": [1.4, 3.6, 5.1], "PBE0-D3(BJ)": [2.2, 4.3, 5.7], "r²SCAN-D4": [3.6, 5.4, 6.4], "ωB97M(2)": [1.1, 3.3, 4.9], "CCSD(T)": [1.1, 3.3, 4.9]}, "notes_on_the_results": {"doubts": ["This molecule is one of the check's. At 140 °C and high pressure, ωB97M-V's rate for single molecules is 280 times too fast."]}}}}, "simulated_growth": {"about": "Simulated every 25 °C. Growth is the metal's atoms a nm² in the last cycle, and counts from 0.15. It's unlimited, as in chemical vapour deposition, if it's over 30 or if a dose of the precursor by itself still deposits over a quarter as much after 200 to 1,900 s of it, on the shared steps, which lack any traps or routes that this cycle's add. That deposit may then still be changing, by tenfold or more. What one reactant deposits otherwise is named at about that share, and etching is a net loss of the metal. Such rates assume an endless supply of gas. Self-limited growth needn't be saturated, since the cycle may clear the residues that stop a reactant by itself. A window is where growth is self-limited, the metal's share of the deposit is within 9 at.% of the film's, the precursor doesn't go on depositing with its residues, and no foreign solid is named. One is named only if it's favoured at the end of every dose (in unlimited growth, of the precursor's), among the elements and the incomplete set of compounds, nearly all binary, that were calculated. The face also has to hold over one atom a nm² of each of its foreign elements, even if only in whole ligands, so a solid may be favoured within a window too. Of several, the one that gains most for each of its atoms is named, though another may be more stable. Where the cycles swing, and no solid passes that test in all of them, one that passes it in over half of them is named. All four functionals put every checked deposition from a halide, a carbonyl or RuO4 too far uphill, by about half of its enthalpy's mean size, so a lack of growth, or etching, may be false even where they agree.", "doubt": "The precursor's carbon has no sink in the model's main runs, so any that stays shuts the face, and limits the growth by assumption. A lack of deposition by the precursor alone, or a window's upper end, is therefore no sign that it's stable. In the other limit, if its carbon can also become graphite with no barrier, which may be too easy, the precursor alone still stops up to 650 °C in rev-vdW-DF2. Other residues, or fragments that don't reach bare C, can still shut the face, so that is no sign of stability either. Near or below the simulated amounts of H* and O*, DFT's layers rebuild the face or react, so their saturation is unsure, and a real face may go on reacting.", "rev-vdW-DF2": {"outcomes": {"50 to 75 °C": "no growth of Al3Ta, with solid Al2O3 favoured; the co-reactant by itself, from the clean face, goes on depositing its own metal", "100 °C": "growth, off the film's composition, with solid Al2O3 favoured; the co-reactant by itself, from the clean face, goes on depositing its own metal", "125 to 200 °C": "the cycles deposit an excess of the co-reactant's metal, off the film's composition, with solid Al2O3 favoured; the co-reactant by itself, from the clean face, goes on depositing its own metal", "225 °C": "the cycles deposit an excess of the co-reactant's metal, with solid Al2O3 favoured; the co-reactant by itself, from the clean face, goes on depositing its own metal", "250 to 300 °C": "no growth of Al3Ta, with solid Al2O3 favoured; the co-reactant by itself, from the clean face, goes on depositing its own metal", "325 to 500 °C": "the cycles deposit an excess of the co-reactant's metal, with solid Al2O3 favoured; the co-reactant by itself, from the clean face, goes on depositing its own metal", "525 to 650 °C": "the cycles deposit an excess of the co-reactant's metal, off the film's composition; the co-reactant by itself, from the clean face, goes on depositing its own metal"}, "°C": [100, 150, 200, 250, 300, 350, 400], "Ta in a cycle": [0.24, 1.4, 0.41, 0, 0, 0, 0], "Al in a cycle": [8700, 0.88, 0.81, 2.9, 16], "Ta from the precursor alone, with no sink for its carbon": [0, 0, 0, 0, 0, 0, 0], "Ta from the precursor alone, if its residues can form solids, and its carbon graphite, with no barrier": [0, 0, 0, 0.012, 0, 0, 0], "atoms from Al(CH3CH(CH2)CH3)3 alone, in one dose after a long exposure of the clean face": [33, 1100, 17000, 170000, 1000000, 4600000, 7000000], "still_changing_in_the_last_cycle": "175 to 325 and 450 °C", "earlier_cycles_that_did_grow_where_the_last_doesn't,_if_ten_or_more": {"250 °C": 43, "275 °C": 14}, "C left in broken ligands by its first dose": [0, 0, 0, 0.073, 0.1, 0, 0], "at_75_°C_where_the_cycles_give_no_growth": {"left_on_each_nm2": {"Ta(CH3O)4*": 1.6, "Al(CH3CH(CH2)CH3)2(CH3O)*": 1.5, "Ta(CH3O)*": 0.39}, "most_limiting_step": "Al(CH3CH(CH2)CH3)2(CH3O)* → Al(CH3CH(CH2)CH3)2(CH3O)(g), in the dose and purge of Al(CH3CH(CH2)CH3)3. Its barrier on the bare face is 2.35 eV. Made ten times faster both ways, it raises the growth a few cycles later from 0.032 to 0.11, the most of 10 tried that pile up no residue. Over the last 20 of 200 more cycles the mean growth is 0.18 with that haste, and 0.032 without."}}, "r²SCAN+rVV10": {"outcomes": {"50 °C": "no growth of Al3Ta, with solid Al2O3 favoured", "75 to 100 °C": "no growth of Al3Ta, with solid Al2O3 favoured; the co-reactant by itself, from the clean face, goes on depositing its own metal", "125 to 150 °C": "the cycles deposit an excess of the co-reactant's metal, with solid Al2O3 favoured; the co-reactant by itself, from the clean face, goes on depositing its own metal", "175 to 200 °C": "the cycles deposit an excess of the co-reactant's metal, off the film's composition, with solid Al2O3 favoured; the co-reactant by itself, from the clean face, goes on depositing its own metal", "225 to 250 °C": "the cycles deposit an excess of the co-reactant's metal, with solid Al2O3 favoured; the co-reactant by itself, from the clean face, goes on depositing its own metal", "275 to 375 °C": "no growth of Al3Ta, with solid Al2O3 favoured; the co-reactant by itself, from the clean face, goes on depositing its own metal", "400 to 575 °C": "the cycles deposit an excess of the co-reactant's metal, with solid Al2O3 favoured; the co-reactant by itself, from the clean face, goes on depositing its own metal", "600 to 650 °C": "the cycles deposit an excess of the co-reactant's metal, off the film's composition; the co-reactant by itself, from the clean face, goes on depositing its own metal"}, "°C": [100, 150, 200, 250, 300, 350, 400], "Ta in a cycle": [0, 0.075, 0.92, 0, 0, 0, 0], "Al in a cycle": [0, 1.1, 0.082, 0.28, 1.1], "Ta from the precursor alone, with no sink for its carbon": [0, 0, 0, 0.0065, 0, 0, 0], "Ta from the precursor alone, if its residues can form solids, and its carbon graphite, with no barrier": [0, 0, 0, 0.0065, 0, 0, 0], "atoms from Al(CH3CH(CH2)CH3)3 alone, in one dose after a long exposure of the clean face": [5.8, 200, 3700, 39000, 270000, 1400000, 3900000], "still_changing_in_the_last_cycle": "225 to 250 and 400 to 450 °C", "earlier_cycles_that_did_grow_where_the_last_doesn't,_if_ten_or_more": {"275 °C": 24, "300 °C": 21}, "C left in broken ligands by its first dose": [0, 0, 0, 0, 0, 0, 0], "at_100_°C_where_the_cycles_give_no_growth": {"left_on_each_nm2": {"H*": 5.2, "Ta(CH3O)*": 1.5, "Al(CH3CH(CH2)CH3)2(CH3O)*": 1.5, "Ta(CH3O)5*": 0.94}, "most_limiting_step": "Ta(CH3O)* → Ta* + CH3O*, in the dose and purge of Al(CH3CH(CH2)CH3)3. Its barrier on the bare face is 1.25 eV. Made ten times faster both ways, it raises the growth a few cycles later from 0.00042 to 0.0041, the most of 18 tried that pile up no residue. Over the last 20 of 200 more cycles the mean growth is 0.006 with that haste, and 0.00087 without. It makes a bare adatom, which real growth may not need."}}, "optB88-vdW": {"outcomes": {"50 to 75 °C": "no growth of Al3Ta, with solid Al2O3 favoured; the co-reactant by itself, from the clean face, goes on depositing its own metal", "100 °C": "growth, off the film's composition, with solid Al2O3 favoured; the co-reactant by itself, from the clean face, goes on depositing its own metal", "125 to 175 °C": "the cycles deposit an excess of the co-reactant's metal, off the film's composition, with solid Al2O3 favoured; the co-reactant by itself, from the clean face, goes on depositing its own metal", "200 °C": "the cycles deposit an excess of the co-reactant's metal, with solid Al2O3 favoured; the co-reactant by itself, from the clean face, goes on depositing its own metal", "225 to 350 °C": "no growth of Al3Ta, with solid Al2O3 favoured; the co-reactant by itself, from the clean face, goes on depositing its own metal", "375 to 600 °C": "the cycles deposit an excess of the co-reactant's metal, with solid Al2O3 favoured; the co-reactant by itself, from the clean face, goes on depositing its own metal", "625 to 650 °C": "the cycles deposit an excess of the co-reactant's metal, off the film's composition, with solid Al2O3 favoured; the co-reactant by itself, from the clean face, goes on depositing its own metal"}, "°C": [100, 150, 200, 250, 300, 350, 400], "Ta in a cycle": [0.66, 1.3, 0, 0, 0, 0, 0], "Al in a cycle": [930, 190, 0.17, 0.51, 0.69, 10], "Ta from the precursor alone, with no sink for its carbon": [0, 0, 0, 0, 0, 0, 0], "Ta from the precursor alone, if its residues can form solids, and its carbon graphite, with no barrier": [0, 0, 0, 0, 0, 0, 0], "atoms from Al(CH3CH(CH2)CH3)3 alone, in one dose after a long exposure of the clean face": [34, 1100, 18000, 170000, 1100000, 5500000, 7100000], "still_changing_in_the_last_cycle": "150 to 300 and 375 to 450 °C", "earlier_cycles_that_did_grow_where_the_last_doesn't,_if_ten_or_more": {"225 °C": 24, "250 °C": 23}, "C left in broken ligands by its first dose": [0, 0, 0.012, 0.09, 0.99, 0.0056, 0], "at_75_°C_where_the_cycles_give_no_growth": {"left_on_each_nm2": {"Al(CH3CH(CH2)CH3)2(CH3O)*": 1.5, "Ta(CH3O)4*": 1.1, "Ta(CH3O)5*": 0.76}, "most_limiting_step": "CH3CH(CH2)CH3* → CH3C(CH2)CH3* + H*, in the dose and purge of Al(CH3CH(CH2)CH3)3. Its barrier on the bare face is 0.94 eV. Made ten times faster both ways, it raises the growth a few cycles later from 0.037 to 0.071, the most of 10 tried that pile up no residue. Over the last 20 of 200 more cycles the mean growth is 0.074 with that haste, and 0.036 without."}}, "RPBE": {"outcomes": {"50 to 100 °C": "no growth of Al3Ta, with solid Al2O3 favoured", "125 °C": "no growth of Al3Ta", "150 to 175 °C": "no growth of Al3Ta, with solid TaC favoured", "200 to 650 °C": "no growth of Al3Ta, with solid Al2O3 favoured"}, "°C": [100, 150, 200, 250, 300, 350, 400], "Ta in a cycle": [0, 0, 0.014, 0, 0, 0, 0], "Al in a cycle": [0, 0, 0, 0, 0, 0, 0], "Ta from the precursor alone, with no sink for its carbon": [0, 0, 0.016, 0.0074, 0, 0, 0], "Ta from the precursor alone, if its residues can form solids, and its carbon graphite, with no barrier": [0, 0, 0.017, 0.023, 0.0098, 0.0095, 0.0097], "C left in broken ligands by its first dose": [0, 0, 0.23, 0.34, 0, 0, 0], "at_400_°C_where_the_cycles_give_no_growth": {"left_on_each_nm2": {"O*": 12, "Al*": 0.25}, "most_limiting_step": "The face is still slowly filling with O, of which the doses remove less than they bring."}}, "rev-vdW-DF2, if every adsorbate crowds every other": {"50 to 75 °C": "no growth of Al3Ta, with solid Al2O3 favoured", "100 to 150 °C": "no growth of Al3Ta, with solid Al2O3 favoured; the co-reactant by itself, from the clean face, goes on depositing its own metal", "175 °C": "no growth of Al3Ta, with solid TaC favoured; the co-reactant by itself, from the clean face, goes on depositing its own metal", "200 °C": "the cycles deposit an excess of the co-reactant's metal, with solid Al2O3 favoured; the co-reactant by itself, from the clean face, goes on depositing its own metal", "225 °C": "the cycles deposit an excess of the co-reactant's metal, off the film's composition, with solid Al2O3 favoured; the co-reactant by itself, from the clean face, goes on depositing its own metal", "250 °C": "the cycles deposit an excess of the co-reactant's metal, with solid Al2O3 favoured; the co-reactant by itself, from the clean face, goes on depositing its own metal", "275 to 650 °C": "no growth of Al3Ta, with solid Al2O3 favoured; the co-reactant by itself, from the clean face, goes on depositing its own metal"}}, "one_simulated_cycle": {"about": "Cycle 33 of rev-vdW-DF2's simulation at 100 °C, on each nm². Only the largest amounts are given.", "doses": [{"dose": "Ta(CH3O)5", "gases_given_off_less_taken_up": {"Ta(CH3O)5(g)": 0.34, "[Ta(CH3O)5]2(g)": -0.29, "H2(g)": 0.2}, "left_after_its_purge": {"Al*": 17, "H*": 12, "Ta(CH3O)4*": 1.6, "Al(CH3CH(CH2)CH3)(CH3O)*": 0.68, "Ta(CH3O)5*": 0.23, "Ta(CH3O)*": 0.1}, "change_in_solids": {"Al(s)": -0.18, "Al3Ta(s)": 0.049}}, {"dose": "Al(CH3CH(CH2)CH3)3", "gases_given_off_less_taken_up": {"CH3C(CH2)CH3(g)": 30, "H2(g)": 15, "Al(CH3CH(CH2)CH3)3(g)": -11, "Al(CH3CH(CH2)CH3)2(CH3O)(g)": 1.2, "CH3CH(CH3)CH3(g)": 0.011, "Ta(CH3O)5(g)": 0.0057}, "left_after_its_purge": {"Al*": 17, "H*": 13, "Ta(CH3O)4*": 1.5, "Al(CH3CH(CH2)CH3)(CH3O)*": 0.62, "Ta(CH3O)*": 0.12, "Ta(CH3O)3*": 0.067}, "change_in_solids": {"Al(s)": 9.2, "Al3Ta(s)": 0.19}}]}, "simulated_window_up_to_400_°C": {"rev-vdW-DF2": "none", "r²SCAN+rVV10": "none", "optB88-vdW": "none", "RPBE": "none", "agreement": "No functional has one.", "rev-vdW-DF2, if every adsorbate crowds every other": "none"}}